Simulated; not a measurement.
{"formula": "AgSn2(PO4)3", "space_group": "R-3c", "property": "band gap", "method": {"name": "HSE06, without phonons or spin–orbit coupling, but for the values that name the coupling", "program": "dft"}, "notes": ["The change that spin–orbit coupling makes to the gap is from HSE06 made self-consistent with it."], "values": {"band_gap_eV": 4.41, "gap_type": "direct", "valence_top_at": "Γ", "conduction_bottom_at": "Γ", "least_direct_gap_eV": 4.41, "band_gap_with_spin_orbit_eV": 4.33, "least_direct_gap_with_spin_orbit_eV": 4.33}, "structure": {"cell": {"a": 8.658, "c": 22.618}, "sites": [["Ag", "6b", 0, 0, 0], ["Sn", "12c", 0, 0, 0.147], ["P", "18e", 0.2915, 0, 0.25], ["O", "36f", 0.0232, 0.1899, 0.9114], ["O", "36f", 0.0275, 0.2089, 0.1942]], "relaxed_in": "r²SCAN", "starting_structure": "a calculated one from the Materials Cloud three-dimensional crystals database, as copied in the data set Massive Atomic Diversity"}, "ground_state": {"method": "r²SCAN", "program": "dft", "energy_above_hull_meV_per_atom": 0, "band_gap_eV": 3.06, "band_gap_with_spin_orbit_eV": 2.97, "magnetic_order": "none"}, "notes_on_the_results": {"on_the_method": {"known_error": "In our tests on crystals other than halides to which it gave 4 to 6 eV, HSE06 missed 14 measured band gaps by 0.4 eV on average, nearly always too narrow, and 28 edges of absorption by as much, either way."}}, "run_times": {"this_property": ["HSE06 single point, 2 runs (36 atoms): 13 s (2×2×2 k-mesh) and 23 s (16 k-points) on 16 vCPUs (AMD EPYC).", "HSE06+SOC single point (36 atoms, 2×2×2 k-mesh): 50 s on 32 vCPUs (AMD EPYC).", "Together these used 36 vCPU-minutes."]}}